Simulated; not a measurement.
{"formula": "C2H4BrN3", "space_group": "P2_1/c", "property": "relaxed structure and formation energy", "method": {"name": "r²SCAN+rVV10", "program": "dft", "known_error": "On molecular and organic crystals with hydrogen in our tests, none with a Hubbard U, it put 14 formation energies 0.1 eV per atom below their measured enthalpies, and made volumes 5% too small, on average. Its competing phases and elements may have used any of our builds. Put on one zero, their energies agreed within 0.13 meV per atom in nine of ten, but about one magnetic run in fifty ended in another state."}, "notes": ["The hull is built from a list of measured and predicted phases of these elements, in the same method. Most of those were relaxed by a learned potential and then loosely by DFT, which in a few left the potential's cell as it was.", "The formation energy leaves out zero-point energy, which matters with so much hydrogen, and in our tests those of compounds rich in N–H bonds lay 0.06 to 0.19 eV per atom below their measured enthalpies.", "The cohesive energy is relative to free atoms, and not to free molecules.", "An organic compound can lie far above the hull and still keep, since its bonds change only over high barriers.", "The groups are judged by their atoms' distances, and leave out bonds to metals.", "A label such as C1 counts that element's sites, in the structure's order.", "The formation energy is relative to graphite, H₂ molecules, N₂ molecules and solid Br₂.", "Our list of phases has no other structure of this formula, so none was compared.", "In a crystal of molecules, the gap in r²SCAN+rVV10 was typically 35 to 45% narrower than by G₀W₀ in our tests."], "values": {"formation_energy_eV_per_atom": -0.153, "energy_above_hull_meV_per_atom": 216, "cohesive_energy_eV_per_atom": 4.22, "band_gap_eV": 4.32, "gap_is_direct": false, "least_direct_gap_eV": 4.34, "density_g_per_cm3": 2.15, "volume_Å3_per_atom": 11.58, "magnetic_order": "none", "covalent_groups_of_non_metals_per_formula_unit": {"C2H4N3": 1}, "dimensions_of_bonding": 0, "is_polar": false, "nearest_neighbours_Å": {"H–N": 1.03, "C–H": 1.08, "C–N": 1.31, "H–Br": 2.28}, "neighbours": {"C1 and C2": "1 H at 1.08 Å and 2 N at 1.31 to 1.36 Å (N–C–N 106 to 111°)", "H1 and H4": "1 C at 1.08 Å", "H2 and H3": "1 N at 1.03 Å, facing 1 Br at 2.28 to 2.30 Å (N–H···Br 152 to 153°)", "N1": "1 C at 1.31 Å and 1 N at 1.36 Å (C–N–N 104°)", "N2": "1 H at 1.03 Å, 1 C at 1.32 Å and 1 N at 1.36 Å (C–N–N 112°)", "N3": "1 H at 1.03 Å and 2 C at 1.33 and 1.36 Å (C–N–C 107°)", "Br": "2 H at 2.28 and 2.30 Å (120° apart)"}, "lowest_mixture_of_other_formulas": [{"formula": "NH4Br", "space_group": "P-43m", "share_of_atoms": 0.6, "formation_energy_eV_per_atom": -0.6, "structure_is_from": "the Materials Project"}, {"formula": "N2", "space_group": "P4_2/mnm", "share_of_atoms": 0.2, "formation_energy_eV_per_atom": -0.047, "structure_is_from": "the Materials Project"}, {"formula": "C", "share_of_atoms": 0.2}], "energy_above_that_mixture_meV_per_atom": 216}, "measured": ["The calculation began from the structure of COD 2212235 (doi:10.1107/S1600536807003108).", "Measured: volume 12.22 Å³/atom (291 K, diffraction)."], "structure": {"cell": {"a": 4.832, "b": 10.167, "c": 9.741, "beta": 104.56}, "sites": [["C", "4e", 0.0112, 0.176, 0.117], ["C", "4e", 0.1647, 0.6485, -0.0022], ["H", "4e", 0.0615, 0.0971, 0.1928], ["H", "4e", 0.2633, 0.1377, 0.9712], ["H", "4e", 0.2862, 0.7042, 0.8113], ["H", "4e", 0.2908, 0.5609, 0.0285], ["N", "4e", 0.0161, 0.1946, 0.4345], ["N", "4e", 0.1233, 0.196, 0.0087], ["N", "4e", 0.1737, 0.7261, 0.8857], ["Br", "4e", 0.4647, 0.063, 0.7955]], "relaxed_in": "r²SCAN+rVV10", "before_relaxation": {"source": "a measured one from the Crystallography Open Database", "space_group": "P2_1/c", "cell": {"a": 4.916, "b": 10.317, "c": 9.866, "beta": 102.41}, "sites": [["C", "4e", 0.0171, 0.18, 0.1134], ["C", "4e", 0.1594, 0.6523, 0.0002], ["H", "4e", 0.072, 0.113, 0.183], ["H", "4e", 0.242, 0.139, 0.981], ["H", "4e", 0.247, 0.7052, 0.824], ["H", "4e", 0.266, 0.581, 0.026], ["N", "4e", 0.0141, 0.198, 0.4291], ["N", "4e", 0.123, 0.1959, 0.0033], ["N", "4e", 0.1625, 0.7245, 0.8878], ["Br", "4e", 0.4702, 0.0603, 0.7927]]}}, "notes_on_the_results": {"notes": ["DFT reaches this structure both by itself and after a learned potential has taken the relaxation's first steps. No distortion of lower symmetry was looked for, except any that an order of spins or orbitals brings, so the crystal may be unstable against one.", "Its volume ends 5% smaller than in the measured structure from which it began. The calculation leaves out thermal and zero-point expansion.", "The strongest bonds, judged by their lengths, form separate C₂H₄N₃ groups and single Br atoms, and the shortest contact between those is H–Br at 2.28 Å. Between atoms other than H it is C–N at 3.09 Å.", "The relaxed crystal is itself among the listed phases, and the Materials Project or the COD lists a sample in its space group.", "No moments survive from a start with parallel spins.", "The band gap is indirect, from a point near k = (0.11, 0, −0.39) to a point near k = (0.45, 0, −0.41). The least direct gap lies at the zone-boundary point k = (0.5, 0, 0). Here k is in the reciprocal axes of the conventional cell."]}, "run_times": {"relaxation_and_ground_state": ["The learned potential PET-MAD, first guess at the structure, which DFT may not use (40 atoms): 26 s on 4 vCPUs (AMD EPYC).", "r²SCAN+rVV10 single point, 2 runs (40 atoms, spin-polarised): 9 s (20 k-points) and 10 s (24 k-points) on 16 vCPUs (AMD EPYC).", "r²SCAN+rVV10 relaxation, 5 runs (40 atoms): from 7 s (24 k-points, 2 steps) to 20 s (20 k-points, 13 steps) on 16 vCPUs (AMD EPYC), summing to 67 s.", "r²SCAN+rVV10 single point with band energies, 3 runs (40 atoms, 24 k-points): from 10 s (bands at 73 k-points) to 20 s (bands at 22 k-points) on 16 vCPUs, summing to 40 s.", "Together these used 35 vCPU-minutes."]}}